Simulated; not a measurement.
{"formula": "CuGa5S8", "space_group": "P-42m", "property": "band gap under pressure", "method": {"name": "r²SCAN, from cells of slightly less and more volume with the shape and atoms relaxed, at 0 K", "program": "dft", "known_error": "In our tests of r²SCAN on nine mostly stiff crystals without moments, the gap's dE/d ln V was on average 1.0 eV from the measured one and its dE/dP 7 meV per GPa, though a soft crystal's error per GPa can be many times that."}, "notes": ["The remaining notes are on the crystal's structure and ground state.", "r²SCAN puts Cu's and Ag's filled d levels too high, so such a compound's gap is typically 0.6 to 1.1 eV too narrow, and can close."], "caution": "The crystal's structure or ground state is in some doubt; see the notes after the results.", "structure": {"cell": {"a": 5.2, "c": 10.667}, "sites": [["Cu", "1a", 0, 0, 0], ["Ga", "1b", 0.5, 0.5, 0.5], ["Ga", "4m", 0, 0.5, 0.2459], ["S", "4n", 0.24, 0.24, 0.3822], ["S", "4n", 0.2547, 0.2547, 0.876]], "relaxed_in": "r²SCAN", "starting_structure": "a calculated one, made by putting other elements into a structure from the Materials Project or the Crystallography Open Database and relaxing it with the learned potential PET-OMat"}, "values": {"gap_slope_with_pressure_meV_per_GPa": 77.6, "gap_slope_with_log_volume_eV": -4.08, "least_direct_gap_slope_with_log_volume_eV": -4.39, "hydrostatic_bulk_modulus_GPa": 52.6}, "ground_state": {"method": "r²SCAN", "program": "dft", "energy_above_hull_meV_per_atom": 6, "band_gap_eV": 1.39, "magnetic_order": "none"}, "notes_on_the_results": {"notes": ["With 2% less and more volume (steps of 0.02 in ln V), and the shape and atoms relaxed, the pressure changes by +1.10 and −1.01 GPa, which is a bulk modulus of 52.6 GPa. Each 1% of volume changes a by 0.30% and c by 0.41%.", "The r²SCAN gap changes by +82 meV when squeezed and by −81 meV when stretched, so dE/d ln V is −4.08 eV and dE/dP is 77.6 meV per GPa.", "The least direct gap changes by +88 meV when squeezed and by −88 meV when stretched, so its dE/d ln V is −4.39 eV and its dE/dP is 83.4 meV per GPa.", "The remaining notes are on the crystal's structure and ground state.", "The crystal lies 6 meV per atom above another structure of this formula, one built by analogy with a form of CuIn₅Te₈, in space group C2."]}, "run_times": {"this_property": ["r²SCAN relaxation in a fixed cell, 5 runs (14 atoms, 128 k-points): from 10 s (1 step) to 19 s (3 steps) on 16 vCPUs (AMD EPYC), summing to 77 s.", "r²SCAN single point with band energies, 3 runs (14 atoms, bands at 15 k-points): from 15 s (36 k-points) to 24 s (75 k-points) on 4 vCPUs (AMD EPYC), summing to 55 s.", "Together these used 24 vCPU-minutes."]}}